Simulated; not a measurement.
{"formula": "FeTaO4", "space_group": "P2/c", "property": "phonon spectrum", "method": {"name": "harmonic phonons by finite displacements in r²SCAN+U", "program": "The DFT code for the forces and phonopy 4.13 for the interpolation, with our own scripts for the force constants and sums", "known_error": "In our tests of r²SCAN on magnetic insulators, mostly with a U, the highest optical frequency at Γ, without any longitudinal shift, was typically 1% from the measured one and at worst 35% (17 crystals), and the entropy, which lacks the spins' part, up to 22% too low (4)."}, "notes": ["The force constants are from frozen waves at 8 distinct wavevectors, on a superlattice that is at least 9 Å across.", "The LO–TO splitting is from Born charges and ε∞ found by perturbation theory with PBEsol+U, on the crystal as relaxed in PBEsol+U, with a U of 3.5 eV on Fe, so the longitudinal modes and the highest frequency are less sure than the rest.", "On a superlattice under 10 Å across the displacements may be off by 5% or more, since it has few of the long waves on which they rest.", "The sums over the modes are given whether or not the crystal survives to each temperature, and leave out anharmonicity, thermal expansion and the spins' part.", "An instability between the calculated wavevectors could be missed, as could a weak one to a uniform strain.", "The Debye temperature is that of a Debye spectrum with the same mean frequency, and can lie far from the usual one, which rests on the sound waves.", "The dispersion's lines are in the reciprocal axes of the conventional cell, and run from Γ up to the wave that doubles the primitive cell. A point with * is interpolated, which is least sure for the lowest branches, and can make a real mode imaginary. At ζ = 0 the longitudinal modes have their shift for that direction. On a superlattice under 10 Å across, a low mode with * can be off by half or more, as one was in our test of HfVGe.", "Wavevectors q are in the reciprocal axes of the conventional cell.", "The values leave out spin–orbit coupling.", "The remaining notes are on the crystal's structure and ground state.", "In our tests on oxides, the gap in r²SCAN with a U missed measured ones by 0.5 eV on average, and was about as often too wide as too narrow.", "r²SCAN+U can choose the wrong magnetic order, or give one to a crystal that really has none."], "structure": {"cell": {"a": 4.654, "b": 5.629, "c": 5.013, "beta": 90.14}, "sites": [["Fe", "2e", 0, 0.165, 0.25], ["Ta", "2f", 0.5, 0.6782, 0.25], ["O", "4g", 0.2316, 0.1159, 0.9153], ["O", "4g", 0.2755, 0.3873, 0.4228]], "relaxed_in": "r²SCAN+U (U = 2.5 eV on Fe)", "starting_structure": "a calculated one from the Alexandria database"}, "values": {"has_imaginary_modes": false, "highest_frequency_cm-1": 826, "optical_frequencies_at_gamma_cm-1": [113, 130, 157, 199, 215, 218, 220, 228, 235, 266, 267, 278, 305, 327, 338, 341, 351, 375, 398, 427, 443, 452, 479, 484, 514, 533, 581, 608, 611, 624, 668, 772, 823], "frequencies_at_zone_boundary_cm-1": {"q = (0, 1/2, 0)": [68, 74, 112, 122, 138, 169, 209, 214, 215, 228, 238, 246, 268, 271, 313, 318, 322, 329, 373, 375, 400, 401, 409, 438, 453, 468, 514, 526, 560, 590, 608, 653, 670, 683, 804, 820], "q = (1/2, 1/2, 0)": [85, 89, 111, 125, 144, 173, 186, 216, 233, 243, 246, 252, 266, 280, 289, 291, 307, 340, 348, 360, 387, 425, 427, 433, 454, 465, 469, 531, 562, 596, 613, 622, 624, 759, 800, 815], "q = (1/2, 0, 1/2)": [86, 86, 112, 112, 170, 170, 181, 181, 247, 247, 262, 262, 278, 278, 288, 288, 327, 327, 340, 340, 391, 391, 437, 437, 455, 455, 509, 509, 541, 541, 598, 598, 725, 725, 806, 806], "q = (0, 0, 1/2)": [86, 86, 121, 121, 134, 134, 207, 207, 217, 217, 250, 250, 275, 275, 302, 302, 318, 318, 368, 368, 378, 378, 436, 436, 470, 470, 515, 515, 566, 566, 611, 611, 732, 732, 796, 796], "q = (1/2, 0, 0)": [97, 99, 107, 134, 160, 188, 204, 205, 211, 236, 239, 245, 255, 272, 274, 304, 316, 323, 343, 348, 352, 429, 432, 457, 464, 472, 496, 521, 550, 588, 589, 605, 666, 796, 798, 812], "q = (0, 1/2, 1/2)": [97, 97, 138, 138, 162, 162, 207, 207, 222, 222, 259, 259, 267, 267, 285, 285, 348, 348, 371, 371, 398, 398, 423, 423, 466, 466, 510, 510, 554, 554, 606, 606, 728, 728, 803, 803], "q = (1/2, 1/2, 1/2)": [102, 102, 115, 115, 133, 133, 169, 169, 253, 253, 272, 272, 281, 281, 299, 299, 338, 338, 365, 365, 396, 396, 419, 419, 473, 473, 495, 495, 530, 530, 608, 608, 721, 721, 798, 798]}, "dispersion_cm-1": {"(ζ, 0, 0)": {"ζ = 0": [0, 0, 0, 113, 130, 157, 201, 215, 218, 220, 235, 261, 267, 278, 283, 305, 327, 341, 351, 367, 375, 398, 427, 443, 479, 483, 513, 514, 533, 609, 611, 624, 668, 761, 772, 823], "ζ = 1/4*": [61, 67, 108, 115, 131, 175, 203, 204, 214, 223, 240, 251, 268, 289, 292, 306, 309, 315, 343, 351, 372, 423, 429, 438, 479, 489, 509, 518, 527, 580, 609, 634, 655, 778, 787, 820], "ζ = 1/2": [97, 99, 107, 134, 160, 188, 204, 205, 211, 236, 239, 245, 255, 272, 274, 304, 316, 323, 343, 348, 352, 429, 432, 457, 464, 472, 496, 521, 550, 588, 589, 605, 666, 796, 798, 812]}, "(0, ζ, 0)": {"ζ = 0": [0, 0, 0, 113, 130, 157, 199, 215, 218, 220, 228, 236, 266, 267, 305, 327, 338, 341, 346, 375, 383, 398, 427, 452, 479, 484, 500, 514, 581, 598, 609, 624, 668, 671, 795, 823], "ζ = 1/4*": [46, 48, 89, 113, 139, 148, 209, 211, 227, 228, 234, 247, 251, 269, 310, 326, 332, 335, 347, 377, 391, 399, 422, 451, 466, 473, 506, 520, 576, 586, 608, 643, 669, 677, 799, 822], "ζ = 1/2": [68, 74, 112, 122, 138, 169, 209, 214, 215, 228, 238, 246, 268, 271, 313, 318, 322, 329, 373, 375, 400, 401, 409, 438, 453, 468, 514, 526, 560, 590, 608, 653, 670, 683, 804, 820]}, "(0, 0, ζ)": {"ζ = 0": [0, 0, 0, 113, 130, 157, 203, 215, 220, 223, 229, 235, 267, 278, 305, 324, 327, 341, 351, 375, 385, 398, 427, 443, 479, 481, 514, 533, 535, 609, 611, 624, 668, 730, 772, 823], "ζ = 1/4*": [54, 59, 100, 128, 135, 147, 181, 194, 221, 222, 231, 265, 283, 287, 293, 297, 325, 329, 363, 366, 389, 392, 423, 443, 473, 485, 513, 516, 546, 588, 610, 620, 702, 735, 780, 815], "ζ = 1/2": [86, 86, 121, 121, 134, 134, 207, 207, 217, 217, 250, 250, 275, 275, 302, 302, 318, 318, 368, 368, 378, 378, 436, 436, 470, 470, 515, 515, 566, 566, 611, 611, 732, 732, 796, 796]}}, "density_of_states": {"bin_width_cm-1": 50, "percent_of_modes": [0, 5, 9, 6, 10, 12, 10, 8, 7, 8, 6, 5, 5, 2, 2, 3, 4]}, "mean_frequency_cm-1": 377, "mean_frequency_by_element_cm-1": {"Fe": 243, "Ta": 176, "O": 460}, "debye_temperature_of_the_mean_frequency_K": 723, "widest_gap_cm-1": 0, "zero_point_energy_meV_per_atom": 70.1, "vibrational_free_energy_meV_per_atom": {"50 K": 70, "100 K": 69, "200 K": 61, "298 K": 46, "600 K": -34, "1000 K": -197}, "vibrational_entropy_J_per_K_mol_atoms": {"50 K": 0.9, "100 K": 3.8, "200 K": 11.1, "298 K": 17.8, "600 K": 32.6, "1000 K": 44.7}, "isochoric_heat_capacity_J_per_K_mol_atoms": {"50 K": 2.2, "100 K": 6.8, "200 K": 14.5, "298 K": 18.7, "600 K": 23.0, "1000 K": 24.2}, "isochoric_specific_heat_at_298_K_J_per_g_K": 0.373, "mean_on_site_force_constant_N_per_m": {"Fe": 224, "Ta": 501, "O": 229}, "rms_displacement_along_one_axis_at_298_K_Å": {"Fe": 0.065, "Ta": 0.056, "O": 0.071}, "rms_displacement_along_one_axis_at_0_K_Å": {"Fe": 0.038, "Ta": 0.027, "O": 0.053}, "rms_displacement_by_axis_at_298_K_Å": {"Fe": {"a": 0.065, "b": 0.067, "c": 0.062}, "Ta": {"a": 0.058, "b": 0.056, "c": 0.054}, "O": {"a": 0.072, "b": 0.072, "c": 0.069}}}, "ground_state": {"method": "r²SCAN+U", "program": "dft", "energy_above_hull_meV_per_atom": 0, "magnetic_order": "antiferromagnetic"}, "notes_on_the_results": {"notes": ["The optical frequencies at Γ are without the shift of the longitudinal modes, which takes none above the highest.", "The zone's boundary is listed only where a wave doubles the cell. The softest mode there has 77% of its kinetic energy on Ta and 17% on Fe, and moves the atoms mostly along a. Ta moves furthest.", "The spectrum has no gap wider than 6 cm⁻¹.", "The forces are those of its calculated antiferromagnetic order at 0 K."]}, "run_times": {"this_property": ["r²SCAN+U single point, 85 runs (spin-polarised): from 13 s (24 atoms, 64 k-points) to 86 s (48 atoms, 32 k-points) on 16 vCPUs (AMD EPYC), summing to 57 min.", "PBEsol+U single point (24 atoms, 36 k-points, spin-polarised): 17 s on 4 vCPUs (AMD EPYC).", "PBEsol+U single point (24 atoms, 150 k-points, spin-polarised): 25 s on 16 vCPUs (Intel Xeon).", "PBEsol+U relaxation (24 atoms, 36 k-points, spin-polarised, 6 steps): 12 s on 16 vCPUs (AMD EPYC).", "PBEsol+U single point with band energies, 3 runs (24 atoms, 150 k-points, spin-polarised): from 22 s (bands at 45 k-points) to 37 s (bands at 90 k-points) on 16 vCPUs (AMD EPYC), summing to 86 s.", "PBEsol+U DFPT permittivity and Born charges with their ground state (24 atoms, 75 k-points, further k-points of its own for the field's response, spin-polarised): 78 s on 16 vCPUs (AMD EPYC).", "phonopy, phonon spectrum and thermal properties from given force constants (12 atoms): 4 s on 4 vCPUs (AMD EPYC).", "phonopy, phonon density of states from given force constants (12 atoms): 2 s on 4 vCPUs (AMD EPYC).", "phonopy, phonon dispersion from given force constants (12 atoms): 1 s on 4 vCPUs (AMD EPYC).", "Together these used 16 vCPU-hours."]}}